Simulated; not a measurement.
{"material": "amorphous Sb₅₃Te₄₇", "family": "infrared chalcogenide glasses", "design": {"base": "Sb", "second": "Te", "second_percent": 47, "third": null, "third_percent": 0, "fourth": null, "fourth_percent": 0}, "nominal_atomic_percent": {"Sb": 53.0, "Te": 47.0}, "method": "One cell of this glass, which learned potentials quenched from the melt and DFT then relaxed. One cell's values scatter about the glass's. The melts were cooled under a load, which was chosen to bring six trial glasses near their measured densities. So fast a quench leaves more disorder than a real glass has, and the composition may really crystallise or unmix. The cells were relaxed in r²SCAN+rVV10 at one k-point, without spin, first by VASP and then more tightly by our DFT code, which moved this cell's atoms by up to 0.13 Å. The density, the neighbours, the spectrum and HSE06's levels are our DFT code's, of the cells as it left them. The moduli, the formation energy and any dielectric constant are VASP's, of the cells as VASP had left them. A cell counts as relaxed if no force is over 0.15 eV/Å. A learned potential proposes how the ions follow a strain or a field, and directions in which it slides are pinned. That can leave one cell's modulus a fifth too high. The moduli are Voigt's averages, an upper bound. Neighbours are counted within 0.4 Å of the sum of their covalent radii but not across four-membered rings, and their means are over the atoms. The mean bond length averages each kind of bond's median. The formation energy is from the elements' crystals and molecules, whose runs had their own cutoff and k-meshes, with no correction. The electrons' responses are plain r²SCAN's. The spectrum is our DFT code's, of independent electrons on a 2×2×2 mesh, with the empty bands raised by HSE06's shift. Tauc's line is fitted where α is 100,000 to 400,000 per cm. The index is at 1550 nm, from that spectrum alone. The index leaves out the defects' absorption, below the Tauc gap or under 0.25 eV in r²SCAN. A nearly gapless cell's index can be a fifth from the others'. In plain r²SCAN this cell's gap is 0.49 eV at Γ, but 0.14 eV on the spectrum's mesh, so a gap at Γ overstates its band gap.", "check_against_measurements": {"summary": "Against measurements on chalcogenide films and glasses, this method's mean error, and its root-mean-square error in a change, were: density 3% low and 4% (32 cases, and 1 with no value); Young's modulus 14% low and 20% (32 cases); index 7% high and 11% (18 cases); dielectric constant κ 4% high and 24% (8 cases, and 2 with no value); Tauc gap 22% low and 29% (27 cases). Over amorphous materials of all sorts, they were 1% high and 2% for 50 bond lengths, and 1% high and 13% for 53 coordination numbers. Between like materials the Tauc gap did no better than predicting no change. There were too few cases to judge dielectric constant κ. No formation energy or thermal conductivity was compared. The check didn't have our DFT code's relaxation, spectra and levels, so the errors with those are untested.", "properties": {"density": {"bar": "met", "least_change_taken_as_resolved": "10%"}, "Young's modulus": {"bar": "missed, with an error in a change of 20%, against a bar of 13% and 44% for predicting no change", "least_change_taken_as_resolved": "22%"}, "refractive index": {"bar": "missed, with an error in a change of 11%, against a bar of 3.5% and 22% for predicting no change", "least_change_taken_as_resolved": "13%"}, "mean bond length": {"bar": "missed, with an error in a change of 2.7% among films, against a bar of 2% and 22% for predicting no change", "least_change_taken_as_resolved": "4%"}, "mean coordination number": {"bar": "missed, with an error in a change of 13% (15% among films), against a bar of 10% and 69% for predicting no change", "least_change_taken_as_resolved": "17%"}}, "failed": {"Tauc gap, between like materials": "an error in a change of 29%, against a bar of 9% and 24% for predicting no change"}}, "atoms_in_the_cell": {"Sb": 52, "Te": 46}, "density_g_per_cm3": 5.875, "youngs_modulus_gpa": null, "mean_coordination": 2.653, "mean_bond_length_angstrom": 2.886, "formation_energy_ev_per_atom": 0.036, "refractive_index": 5.16, "tauc_gap_ev": 0.509, "bulk_modulus_gpa": null, "shear_modulus_gpa": null, "hse06_gap_between_levels_at_gamma_ev": 0.686, "failures": ["It gave no response to a field. As VASP had left it, its gap in r²SCAN is under 0.25 eV, which is too narrow for a finite field."], "structure_from_the_learned_potential": {"cubic_cell_side_angstrom": 14.813, "positions_angstrom": {"Sb": [[5.405, 9.714, 4.093], [1.722, 2.807, 9.468], [4.747, 0.705, 3.057], [10.903, 6.067, 5.896], [2.755, 10.546, 7.289], [8.517, 0.882, 12.796], [2.644, 10.401, 14.656], [9.957, 9.956, 4.577], [12.237, 1.275, 1.253], [5.361, 12.772, 9.076], [14.631, 3.714, 11.498], [2.826, 6.67, 2.824], [3.749, 4.703, 5.774], [13.681, 8.118, 12.71], [1.205, 6.112, 14.119], [13.288, 0.96, 12.079], [11.651, 11.868, 2.352], [12.96, 10.449, 8.146], [8.171, 2.999, 10.695], [7.451, 2.935, 5.127], [6.169, 9.536, 12.424], [10.745, 7.129, 1.09], [10.03, 2.438, 2.857], [2.549, 2.032, 5.578], [10.558, 13.819, 0.467], [14.579, 11.601, 2.095], [1.036, 14.093, 2.746], [2.782, 11.834, 9.862], [5.898, 4.511, 13.244], [9.238, 4.458, 8.383], [6.506, 7.424, 5.562], [12.305, 13.947, 6.419], [8.571, 5.321, 12.503], [1.355, 13.913, 8.532], [13.43, 5.916, 2.537], [5.907, 0.222, 11.395], [13.523, 11.498, 5.501], [3.241, 4.294, 0.539], [9.889, 14.018, 10.394], [6.192, 0.302, 5.536], [10.302, 10.534, 13.347], [4.15, 7.395, 12.558], [5.302, 3.044, 10.785], [4.993, 6.342, 9.926], [11.637, 4.234, 10.048], [13.968, 4.232, 0.209], [6.855, 10.362, 9.724], [6.043, 13.16, 0.311], [0.462, 7.086, 6.366], [8.522, 12.318, 5.539], [6.844, 6.118, 1.358], [6.954, 2.312, 0.059]], "Te": [[7.708, 0.439, 8.991], [4.162, 0.864, 7.557], [12.644, 8.163, 4.995], [6.167, 4.186, 7.319], [1.276, 12.592, 5.651], [11.157, 2.347, 13.395], [10.295, 12.36, 7.993], [13.754, 12.727, 9.631], [5.295, 3.824, 2.88], [12.311, 9.519, 0.601], [11.979, 5.981, 13.534], [13.68, 0.678, 3.932], [4.196, 12.573, 2.357], [0.832, 0.406, 0.1], [0.045, 6.466, 10.68], [4.493, 11.869, 12.984], [12.75, 5.979, 8.08], [9.31, 4.227, 0.803], [0.298, 11.936, 14.121], [1.277, 2.647, 1.817], [5.195, 11.893, 6.28], [2.398, 8.712, 4.813], [4.927, 8.609, 8.236], [10.406, 14.088, 4.306], [8.229, 12.14, 11.802], [0.772, 4.907, 4.197], [1.683, 0.34, 11.061], [0.544, 9.039, 8.637], [7.781, 10.925, 2.921], [9.853, 2.267, 6.756], [4.613, 0.65, 14.245], [2.017, 9.217, 12.149], [12.002, 13.044, 12.993], [7.797, 7.067, 10.436], [8.434, 6.635, 3.609], [2.424, 3.389, 12.676], [4.968, 8.383, 1.469], [11.397, 9.142, 11.173], [8.666, 8.72, 6.823], [7.499, 0.21, 2.451], [0.797, 8.038, 1.39], [8.448, 8.142, 14.504], [12.094, 3.958, 4.25], [0.194, 2.105, 7.174], [2.349, 5.599, 8.13], [12.206, 1.487, 9.455]]}}, "structure_relaxed_by_dft": {"cubic_cell_side_angstrom": 15.108, "positions_angstrom": {"Sb": [[5.541, 9.897, 4.011], [1.865, 2.849, 9.71], [4.916, 0.57, 3.159], [11.112, 6.111, 6.155], [2.632, 10.829, 7.273], [8.656, 0.947, 12.914], [2.774, 10.676, 14.717], [10.229, 9.998, 4.416], [12.495, 1.342, 1.315], [5.466, 12.867, 9.105], [15.095, 3.758, 11.759], [2.878, 6.699, 2.921], [3.77, 4.751, 5.913], [13.836, 8.1, 12.878], [0.829, 6.386, 14.56], [13.407, 1.066, 12.391], [12.302, 12.129, 2.235], [13.183, 10.627, 8.324], [8.341, 3.064, 10.932], [7.492, 2.922, 5.21], [6.284, 9.886, 12.533], [11.002, 7.895, 1.172], [10.322, 2.613, 2.924], [2.551, 2.023, 5.765], [10.96, 14.085, 0.491], [0.115, 12.046, 2.074], [1.06, 14.66, 2.759], [2.885, 11.886, 9.966], [5.912, 4.434, 13.335], [9.431, 4.451, 8.568], [6.635, 7.63, 5.523], [12.292, 14.1, 6.596], [8.568, 5.332, 12.744], [1.411, 14.043, 8.853], [13.699, 6.159, 2.799], [6.125, 0.224, 11.524], [13.642, 11.715, 5.663], [2.999, 4.654, 0.48], [10.131, 14.29, 10.644], [6.248, 0.24, 5.691], [10.57, 10.779, 13.417], [4.423, 7.672, 12.836], [5.497, 2.955, 10.859], [5.141, 6.545, 10.232], [11.807, 4.285, 10.208], [14.015, 4.44, 0.435], [6.862, 10.393, 9.734], [6.183, 13.478, 0.31], [0.552, 7.29, 6.551], [8.774, 12.272, 5.603], [6.919, 5.832, 1.558], [7.106, 2.365, 15.06]], "Te": [[7.957, 0.38, 9.222], [4.234, 0.812, 7.629], [12.755, 8.285, 5.334], [6.175, 4.23, 7.347], [1.107, 12.841, 5.812], [11.385, 2.512, 13.661], [10.497, 12.53, 8.257], [14.066, 12.877, 9.836], [5.312, 3.805, 2.866], [12.886, 9.926, 0.47], [12.05, 6.21, 14.132], [13.811, 0.601, 3.914], [4.283, 12.881, 2.289], [0.917, 0.663, 0.153], [0.032, 6.446, 10.888], [4.588, 12.162, 13.05], [13.01, 5.939, 8.258], [9.621, 4.395, 0.896], [0.502, 12.298, 14.376], [1.249, 2.898, 1.919], [5.109, 12.095, 6.364], [2.59, 8.758, 5.018], [4.885, 8.715, 8.473], [10.37, 14.357, 4.524], [8.538, 12.296, 11.974], [0.696, 5.045, 4.327], [1.99, 0.396, 11.26], [0.517, 9.196, 8.782], [7.939, 11.164, 2.996], [9.845, 2.267, 6.931], [4.817, 0.725, 14.539], [2.063, 9.156, 12.461], [12.355, 13.519, 13.197], [7.896, 7.185, 10.717], [8.52, 6.637, 3.664], [2.457, 3.171, 13.128], [5.141, 8.304, 1.642], [11.61, 9.187, 11.327], [8.77, 8.991, 6.715], [7.595, 0.149, 2.362], [0.884, 8.202, 1.608], [8.819, 8.861, 14.767], [12.324, 4.081, 4.422], [0.297, 2.138, 7.453], [2.4, 5.75, 8.197], [12.505, 1.583, 9.672]]}}, "structure_as_vasp_had_left_it": {"cubic_cell_side_angstrom": 15.103, "positions_angstrom": {"Sb": [[5.541, 9.916, 4.013], [1.881, 2.847, 9.706], [4.883, 0.59, 3.164], [11.076, 6.166, 6.177], [2.682, 10.794, 7.33], [8.647, 0.927, 12.924], [2.75, 10.672, 14.778], [10.229, 9.976, 4.38], [12.484, 1.352, 1.309], [5.49, 12.874, 9.124], [15.096, 3.737, 11.759], [2.874, 6.711, 2.914], [3.762, 4.738, 5.888], [13.834, 8.086, 12.871], [0.82, 6.379, 14.553], [13.418, 1.041, 12.381], [12.192, 12.093, 2.233], [13.184, 10.652, 8.31], [8.349, 3.044, 10.921], [7.493, 2.922, 5.187], [6.278, 9.844, 12.558], [11.007, 7.836, 1.137], [10.303, 2.617, 2.935], [2.549, 1.997, 5.756], [10.911, 14.088, 0.482], [0.025, 12.028, 2.139], [1.034, 14.643, 2.784], [2.901, 11.903, 10.004], [5.913, 4.442, 13.33], [9.424, 4.446, 8.536], [6.631, 7.629, 5.521], [12.343, 14.146, 6.556], [8.579, 5.328, 12.729], [1.443, 14.052, 8.831], [13.672, 6.167, 2.805], [6.109, 0.221, 11.526], [13.699, 11.746, 5.649], [3.006, 4.65, 0.491], [10.119, 14.298, 10.656], [6.25, 0.231, 5.678], [10.559, 10.744, 13.397], [4.379, 7.649, 12.837], [5.498, 2.965, 10.847], [5.096, 6.527, 10.214], [11.793, 4.297, 10.206], [14.003, 4.422, 0.444], [6.897, 10.4, 9.764], [6.187, 13.456, 0.342], [0.543, 7.298, 6.534], [8.816, 12.27, 5.571], [6.934, 5.882, 1.515], [7.09, 2.365, 15.082]], "Te": [[7.944, 0.387, 9.21], [4.239, 0.812, 7.64], [12.764, 8.322, 5.334], [6.177, 4.237, 7.333], [1.186, 12.835, 5.835], [11.388, 2.483, 13.658], [10.52, 12.564, 8.217], [14.08, 12.902, 9.824], [5.338, 3.816, 2.818], [12.859, 9.907, 0.43], [12.044, 6.167, 14.084], [13.846, 0.713, 3.952], [4.269, 12.887, 2.321], [0.891, 0.647, 0.166], [0.056, 6.433, 10.886], [4.599, 12.134, 13.101], [13.001, 5.972, 8.266], [9.604, 4.382, 0.882], [0.464, 12.295, 14.427], [1.245, 2.899, 1.932], [5.153, 12.079, 6.377], [2.587, 8.774, 5.01], [4.921, 8.712, 8.451], [10.449, 14.321, 4.44], [8.51, 12.297, 11.97], [0.693, 5.048, 4.326], [2.012, 0.395, 11.271], [0.521, 9.193, 8.788], [7.943, 11.159, 2.958], [9.847, 2.238, 6.918], [4.808, 0.705, 14.544], [2.036, 9.19, 12.487], [12.323, 13.486, 13.192], [7.875, 7.145, 10.677], [8.524, 6.647, 3.652], [2.468, 3.14, 13.137], [5.127, 8.327, 1.628], [11.608, 9.172, 11.292], [8.774, 8.995, 6.716], [7.584, 0.171, 2.393], [0.868, 8.21, 1.603], [8.801, 8.81, 14.747], [12.287, 4.114, 4.445], [0.294, 2.119, 7.455], [2.393, 5.736, 8.178], [12.502, 1.591, 9.665]]}}, "notes_on_the_results": {"why_null": "Values of youngs_modulus_gpa, bulk_modulus_gpa and shear_modulus_gpa that aren't known to be sound are left out."}, "run_times": ["melt and quench on a learned NEP in LAMMPS, and an anneal on PET-MAD-S 1.6, 6 runs (98 to 102 atoms): 851 to 1,510 s each on 4 vCPUs (AMD EPYC, Intel Xeon).", "r²SCAN+rVV10 relaxation in our DFT code, 5 runs (98 to 102 atoms): 91 to 277 s each on 8 vCPUs (Intel Xeon).", "r²SCAN optical spectrum and HSE06 levels in our DFT code, 5 runs (98 to 102 atoms): 165 to 487 s each on 16 vCPUs (Intel Xeon)."]}